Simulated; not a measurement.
{"formula": "Sr2Zn2As3", "space_group": "C2/m", "property": "Seebeck coefficient against doping and temperature", "of": {"carriers": "holes"}, "method": {"name": "Boltzmann equation at a constant relaxation time, on HSE06's bands with spin–orbit coupling, as our own script fitted them to its levels and r²SCAN's", "program": "The DFT code and BoltzTraP2 26.3.1", "known_error": "In our tests on 16 doped crystals with gaps under 1 eV in r²SCAN, it missed 66 measured coefficients by 20 μV/K in the median, and nine in ten by under 70. Our checks add no k-points between the lines that a note describes, so a value can occasionally be off by several times what they show, above all where many bands cross near an edge, as in a supercell."}, "notes": ["Each mass is that of one parabolic band with as many holes and the same conductivity or Seebeck coefficient. Those are of the holes alone, and count the undoped crystal's own among them. The Seebeck mass is null where no such band was found.", "While one sign of carrier conducts, the coefficient depends on how the relaxation time changes with energy, and not on its length. The second set of values has scattering in proportion to the density of states, which in doped crystals missed measurements by more, nearly always falling short, and sometimes had the wrong sign.", "The highest power factor is sought among the dopings of 10¹⁷ to 10²¹ per cm³ that give the coefficient the carriers' own sign, and leave the Fermi level within 0.5 eV of the gap.", "Doping only moves the Fermi level in the static crystal's bands, which is crude at 10²¹ per cm³. Phonon drag and polarons are left out, and whether the crystal can be so doped or so heated isn't calculated."], "caution": "Some of these results are doubtful; see the notes after them.", "structure": {"cell": {"a": 16.28, "b": 4.28, "c": 11.967, "beta": 126.31}, "sites": [["Sr", "4i", 0.1069, 0, 0.4505], ["Sr", "4i", 0.2337, 0, 0.8369], ["Zn", "4i", 0.0879, 0, 0.1493], ["Zn", "4i", 0.4618, 0, 0.187], ["As", "4i", 0.109, 0, 0.9563], ["As", "4i", 0.3498, 0, 0.7059], ["As", "4i", 0.4252, 0, 0.3751]], "relaxed_in": "r²SCAN", "starting_structure": "a measured one from the Crystallography Open Database"}, "values": {"net_doping_per_cm3": [1e+18, 1e+19, 1e+20, 1e+21], "seebeck_coefficient_microvolt_per_K": {"300 K": [488, 291, 102, 3], "600 K": [534, 352, 157, 17], "900 K": [143, 362, 190, 35]}, "seebeck_coefficient_with_scattering_by_density_of_states_microvolt_per_K": {"300 K": [473, 276, 92, -7], "600 K": [508, 337, 142, -16], "900 K": [91, 338, 169, -12]}, "seebeck_coefficient_by_axis_microvolt_per_K": {"best conducting": {"300 K": [489, 291, 102, 9], "600 K": [539, 353, 157, 19], "900 K": [203, 369, 191, 34]}, "second": {"300 K": [488, 290, 102, -23], "600 K": [526, 351, 156, -14], "900 K": [58, 350, 185, 5]}, "third": {"300 K": [482, 284, 96, 37], "600 K": [485, 345, 151, 132], "900 K": [-196, 310, 200, 174]}}, "conductivity_over_relaxation_time_1e18_per_ohm_m_s": {"300 K": [0.067, 0.67, 6.5, 33], "600 K": [0.064, 0.63, 6.0, 32], "900 K": [0.18, 0.6, 5.6, 31]}, "conductivity_over_relaxation_time_by_axis_1e18_per_ohm_m_s": {"best conducting": {"300 K": [0.15, 1.5, 14, 78], "600 K": [0.14, 1.4, 13, 75], "900 K": [0.37, 1.3, 12, 72]}, "second": {"300 K": [0.05, 0.5, 4.8, 18], "600 K": [0.048, 0.47, 4.5, 18], "900 K": [0.16, 0.45, 4.1, 18]}, "third": {"300 K": [0.0052, 0.052, 0.47, 2.0], "600 K": [0.0049, 0.046, 0.43, 3.0], "900 K": [0.026, 0.046, 0.4, 4.2]}}, "undoped_seebeck_coefficient_microvolt_per_K": {"300 K": -274, "600 K": -68, "900 K": -4}, "undoped_seebeck_coefficient_with_scattering_by_density_of_states_microvolt_per_K": {"300 K": -798, "600 K": -225, "900 K": -42}, "undoped_seebeck_coefficient_by_axis_microvolt_per_K": {"best conducting": {"300 K": -9, "600 K": 50, "900 K": 63}, "second": {"300 K": -559, "600 K": -210, "900 K": -90}, "third": {"300 K": -890, "600 K": -463, "900 K": -307}}, "undoped_conductivity_over_relaxation_time_1e18_per_ohm_m_s": {"300 K": 1e-05, "600 K": 0.013, "900 K": 0.17}, "undoped_conductivity_over_relaxation_time_by_axis_1e18_per_ohm_m_s": {"best conducting": {"300 K": 1.7e-05, "600 K": 0.024, "900 K": 0.34}, "second": {"300 K": 1.1e-05, "600 K": 0.013, "900 K": 0.16}, "third": {"300 K": 2.4e-06, "600 K": 0.0025, "900 K": 0.03}}, "undoped_carriers_of_each_sign_per_cm3": {"300 K": 56000000000000.0, "600 K": 9.3e+16, "900 K": 1.5e+18}, "fermi_level_below_the_valence_band_top_eV": {"300 K": [-0.09, -0.03, 0.07, 0.45], "600 K": [-0.22, -0.1, 0.05, 0.44], "900 K": [-0.32, -0.19, 0.01, 0.42]}, "conductivity_mass_in_electron_masses": {"300 K": [0.42, 0.42, 0.44, 0.86], "600 K": [0.45, 0.45, 0.47, 0.88], "900 K": [0.49, 0.49, 0.51, 0.9]}, "seebeck_mass_in_electron_masses": {"300 K": [0.96, 0.95, 0.79, null], "600 K": [0.78, 0.77, 0.7, 0.28], "900 K": [0.68, 0.68, 0.63, 0.39]}, "highest_power_factor_over_relaxation_time_1e10_W_per_m_K2_s": {"300 K": 8.0, "600 K": 15, "900 K": 20}, "doping_at_that_power_factor_per_cm3": {"300 K": 4e+19, "600 K": 8e+19, "900 K": 1e+20}, "seebeck_coefficient_at_that_power_factor_microvolt_per_K": {"300 K": 168, "600 K": 172, "900 K": 177}, "gap_of_these_bands_eV": 0.65}, "ground_state": {"method": "r²SCAN", "program": "dft", "energy_above_hull_meV_per_atom": 0, "magnetic_order": "none"}, "notes_on_the_results": {"notes": ["The bands are r²SCAN's, corrected by a fit to HSE06's own levels at 41 k-points. Near the edges the fit misses a point that is left out of it by about 5 meV, on average.", "The bands have a gap of 0.65 eV, against a gap of 0.34 eV in r²SCAN with spin–orbit coupling. HSE06 was made self-consistent on a thin k-mesh, which can widen a narrow gap by about 0.05 eV.", "Within 0.3 eV of their top, the valence bands have maxima at the zone-boundary point k = (0, 0, 0.5) (one valley). Here k is in the reciprocal axes of the conventional cell. Valleys with a barrier of under 15 meV between them count as one. Where two bands cross, the interpolation can make the crossing look like a valley.", "The sums count the calculated bands' states within 1.2 eV of the band edges, with BoltzTraP2's limit on the Fermi function's argument (fd._FD_XMAX) set to 60. For the second set, our script finds the mean squared velocity at each energy in bins of 0.005 meV, on up to eight randomly shifted k-meshes.", "BoltzTraP2 interpolated the bands from 825 k-points that symmetry leaves distinct, and misses further points near the edges by about 1 meV. The crystal's lattice planes lie up to 9.6 Å apart, so each k-point near a band edge was put on a line of 12 across the zone, at right angles to those planes. As a check, the sums were repeated with lines of half as many, and with a Fourier series that is smoother from one line to the next, each time with other random shifts. That changes the given tables of Seebeck coefficients and conductivities by 4% or less, with a coefficient's size taken as at least 86 μV/K and at most 500.", "The undoped crystal's own electrons and holes change the coefficient by 10 μV/K or more up to 10¹⁸ per cm³ at 600 K and up to 10¹⁹ at 900 K, and the second set's often at heavier doping and lower temperature too. Those values hang on the gap, and on giving electrons and holes the same relaxation time.", "The undoped values hang on the gap, and the coefficient above all on the assumption that electrons and holes have the same relaxation time. At 300 and 600 K they hold only for a perfect crystal, since a real one's defects can outnumber so few carriers.", "The values without an axis are for grains of all orientations side by side. In so low a symmetry the axes are the conductivity's principal ones, which are found anew at each doping and temperature. It can conduct under 5% as well along the third as it does at best, so the coefficient there is of little use, and a few carriers of the other sign can set it.", "The remaining notes are on the crystal's structure and ground state.", "In r²SCAN, a gap as narrow as this crystal's is often half the real one, or less."]}, "run_times": {"this_property": ["r²SCAN+SOC single point with band energies, 14 runs (14 atoms, 81 k-points): from 26 s (bands at 11 k-points) to 2.6 min (bands at 88 k-points) on 16 vCPUs, summing to 20 min.", "Gaussian-process model of a hybrid's correction to the bands, 3 runs: 2 s each on 4 vCPUs (AMD EPYC), summing to 6 s.", "HSE06+SOC single point with band energies, 5 runs (14 atoms, 24 k-points, bands at 6 k-points, light settings): 2.1 to 2.8 min each on 32 vCPUs (AMD EPYC), summing to 12 min.", "BoltzTraP2, band interpolation and Boltzmann transport, 3 runs (14 atoms, 8 bands): from 17 s to 33 s (both of those: 825 irreducible k-points) on 4 vCPUs (AMD EPYC), summing to 77 s.", "BoltzTraP2, band interpolation and search for valleys (14 atoms, 8 bands, 303 irreducible k-points): 10 s on 4 vCPUs (AMD EPYC).", "Together these used 12 vCPU-hours."]}}